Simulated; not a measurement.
{"formula": "Sr2Pd5P2", "space_group": "P4/mmm", "property": "optical response and colour of a metal", "method": {"name": "r²SCAN", "program": "dft", "known_error": "In our tests on 21 metals, its reflectance near 633 nm missed the measured one by 4 percentage points in the median, but by 19 to 28 in copper, TiN and AuAl₂, and in an earlier test by 38 in VN."}, "notes": ["The spectrum is that of independent particles, without local fields or spin–orbit coupling. The free electrons' damping isn't calculated, but taken as 0.1 eV. The transitions between bands are smeared by 0.1 eV, and their lifetimes, which would smooth peaks and dips, are left out.", "A reflectance is a flat surface's at normal incidence, and the colour is that of its mirror reflection in daylight. They and ε are means over polarisations. The film is free-standing and has that mean ε, and the sunlight is AM1.5G. The sphere is far smaller than the wavelength, and a value for a range is a mean over photon energy.", "The lowest plasmon is taken as the first energy at which ε₁ rises through zero with an ε₂ under 2, or under 5 if that zero is sharp. The strongest peak of energy loss can lie far higher. Over 8 eV ε₁ often grazes zero, so the plasmon can be many eV wide, and another zero could have counted. Its energy hasn't been tested against measurement."], "caution": "The crystal's structure or ground state is in some doubt; see the notes after the results.", "values": {"unscreened_plasma_energy_of_free_electrons_eV": 3.25, "least_unscreened_plasma_energy_over_polarisations_eV": 3.18, "polarisation_of_plasmon_and_onset": "none, as they are those of the mean ε", "lowest_plasmon_eV": 12.75, "interband_onset_eV": null, "reflectance_percent": {"450 nm": 51, "550 nm": 53, "633 nm": 56, "650 nm": 56}, "permittivity_at_633_nm": {"ε1": -0.08, "ε2": 17}, "interband_ε2": {"0.5 eV": 53, "0.75 eV": 39, "1 eV": 33, "1.25 eV": 24, "1.5 eV": 22, "2 eV": 17, "3 eV": 8.3, "5 eV": 5.0}, "plasmonic_quality_−ε1/ε2_at_633_nm": 0.0, "colour_CIELAB": {"L*": 78, "a*": 1, "b*": 3, "C*": 4}, "sunlight_absorbed_by_an_opaque_piece_percent": 44, "daylight_through_a_10_nm_film_percent": 28, "width_of_hyperbolic_range_eV": 0.0, "absorption_of_a_small_sphere_in_water_um2_per_um3": {"400 to 700 nm": 22, "700 to 1350 nm": 5.5}, "mean_interband_ε2_from_800_to_2500_nm": 33}, "structure": {"cell": {"a": 4.265, "c": 8.873}, "sites": [["Sr", "1a", 0, 0, 0], ["Sr", "1b", 0, 0, 0.5], ["Pd", "1c", 0.5, 0.5, 0], ["Pd", "4i", 0, 0.5, 0.2405], ["P", "2h", 0.5, 0.5, 0.3713]], "relaxed_in": "r²SCAN", "starting_structure": "a guess, made by putting other elements into a known structure and scaling its cell"}, "ground_state": {"method": "r²SCAN", "program": "dft", "energy_above_hull_meV_per_atom": 140, "magnetic_order": "none"}, "notes_on_the_results": {"notes": ["The free electrons' plasma energy is 3.25 eV (3.2 across c and 3.4 along c). The mean ε₁ first rises through zero at 3.75 eV, but with an ε₂ of 6.4 that is too damped to count as a plasmon. The lowest zero that is sharp, or has little loss, is the plasmon at 12.75 eV.", "Up to 8 eV, the mean ε₂ of the transitions between bands has a local peak of 53 at 0.5 eV. It is already over 1 at 0.3 eV, the lowest energy that is looked at, so no onset is given. A clear window, in which it stays under 1 just above the plasmon, is looked for only where the plasmon lies under 5 eV.", "At 633 nm, by axis, ε is 4.3 + 21i across c and −8.8 + 10i along c. Depending on the polarisation, it reflects 51% across c and 65% along c, a contrast of 14 points.", "The absorption of a small sphere of it in water has no strong, clear peak between 0.5 and 5 eV, but rises to 57 μm² per μm³ by 5 eV. The sphere's plasmon needs ε₁ near −3.5 and a small ε₂.", "From 0.80 eV to 2.16 eV, ε₁ is negative for one polarisation and positive for another, and that is the widest of several such stretches. But to count as hyperbolic it has to be larger in size than ε₂ in both, and no such range is 0.05 eV wide. Within that stretch it comes nearest at 1.68 eV, where ε is 7.0 + 18i across c and −17 + 17i along c.", "The remaining notes are on the crystal's structure and ground state.", "Started from a learned potential's guess instead, DFT relaxes the crystal into another form, with space group P4/mmm and 19.62 Å³ per atom, which is 7 meV per atom lower, and which the energy above the hull doesn't count."]}, "run_times": {"this_property": ["r²SCAN single point with independent-particle optics (9 atoms, 384 k-points, 192-point k-mesh for the optics, 144 bands, k·p interpolation between the k-points): 89 s on 4 vCPUs (AMD EPYC)."]}}